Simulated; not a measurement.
{"formula": "RbLaSi(CN2)4", "space_group": "I-4", "property": "electric field gradients and quadrupole couplings", "method": {"name": "r²SCAN", "program": "dft", "known_error": "In our tests on 74 crystals, 83 quadrupole couplings of various elements lay typically 10% from the measured ones, and within 25% four times in five, though small ones can be far off."}, "notes": ["The gradients are for atoms at rest. Vzz is the tensor's principal value of largest size. A coupling is the size of eQVzz/h, for the isotope's tabulated quadrupole moment Q (Stone, IAEA, INDC(NDS)-0833, 2021). A site's number counts its element's sites in the structure's order.", "The remaining notes are on the crystal's structure and ground state.", "The gap in r²SCAN is typically 20 to 30% too narrow, by our tests."], "caution": "Some of these results are doubtful; see the notes after them.", "values": {"sites": {"Rb": {"Vzz_1e21_V_per_m2": 1.05, "asymmetry": 0.0, "isotope": "87Rb", "quadrupole_coupling_size_MHz": 3.37, "highest_NQR_line_MHz": 1.69}, "La": {"Vzz_1e21_V_per_m2": 4.84, "asymmetry": 0.0, "isotope": "139La", "quadrupole_coupling_size_MHz": 24.1, "highest_NQR_line_MHz": 5.17}, "Si": {"Vzz_1e21_V_per_m2": 0.29, "asymmetry": 0.0}, "C": {"Vzz_1e21_V_per_m2": -3.62, "asymmetry": 0.11}, "N1": {"Vzz_1e21_V_per_m2": 4.96, "asymmetry": 0.32, "Vzz_axis": "at right angles to c", "isotope": "14N", "quadrupole_coupling_size_MHz": 2.45, "highest_NQR_line_MHz": 2.04}, "N2": {"Vzz_1e21_V_per_m2": -1.85, "asymmetry": 0.94, "Vzz_axis": "towards a neighbouring C", "isotope": "14N", "quadrupole_coupling_size_MHz": 0.914, "highest_NQR_line_MHz": 0.9}}}, "structure": {"cell": {"a": 8.516, "c": 6.865}, "sites": [["Rb", "2a", 0, 0, 0], ["La", "2c", 0, 0.5, 0.25], ["Si", "2d", 0, 0.5, 0.75], ["C", "8g", 0.1896, 0.2759, 0.632], ["N", "8g", 0.0956, 0.6222, 0.9089], ["N", "8g", 0.1566, 0.7446, 0.3338]], "relaxed_in": "r²SCAN", "starting_structure": "a calculated one from the Materials Project"}, "ground_state": {"method": "r²SCAN", "program": "dft", "energy_above_hull_meV_per_atom": 23, "magnetic_order": "none"}, "notes_on_the_results": {"notes": ["By Löwdin's projections, N1's p orbital along the axis of Vzz holds 1.27 electrons, and the two across it 1.52 each on average; N2's p orbital along the axis of Vzz holds 1.39 electrons, and the two across it 1.31 each on average. These counts move charge from anions to cations, so they compare only between sites with like neighbours, and to about 0.03 electron. In our tests such counts followed large changes of a gradient, but not always those of about 10%.", "Where the asymmetry is near 1, Vzz's sign and axis say little."]}, "run_times": {"this_property": ["r²SCAN single point with electric field gradients (15 atoms, 192 k-points): 21 s on 4 vCPUs (AMD EPYC).", "r²SCAN single point (15 atoms, 192 k-points): 27 s on 4 vCPUs (AMD EPYC).", "Together these used 3.2 vCPU-minutes."]}}